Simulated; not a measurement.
{"formula": "Cd5PoS4", "space_group": "I-4m2", "property": "effective masses", "method": {"name": "r²SCAN+rVV10 without spin–orbit coupling or phonons, as the bare bands' conductivity masses, averaged over each edge's carriers at 300 K", "program": "The DFT code and BoltzTraP2 26.3.1", "known_error": "In our tests on two lead chalcogenides, of whose gaps spin–orbit coupling takes much, masses without it were about four times the measured ones or more."}, "notes": ["A carrier's mass is the harmonic mean over directions.", "The distance to the next band is the least at one k-point, among the states within 0.1 eV of the edge.", "Values are capped at 50 mₑ. A heavier mass is only rough, and the interpolation's noise can make it far too light.", "Coordinates of k are in the reciprocal axes of the conventional cell.", "The remaining notes are on the crystal's structure and ground state.", "Nearly all the compounds of Po from which the hull is built are copies of like elements' compounds, so a missing competing phase is likelier than usual.", "Without spin–orbit coupling, the gap in r²SCAN+rVV10 of a compound of Pb, Bi or Po can be far wider than the real one, as it is in PbTe and Bi₂Te₃.", "With spin–orbit coupling a gap in r²SCAN+rVV10 is usually too narrow, so it needn't be nearer the real one than the gap without."], "caution": "Some of these results are doubtful; see the notes after them.", "values": {"electron_mass_mₑ": 0.094, "electron_masses_by_direction_mₑ": {"in the ab plane": 0.084, "along c": 0.12}, "electron_density_of_states_mass_mₑ": 0.086, "effective_density_of_conduction_states_at_300_K_per_cm3": 6.3e+17, "conduction_bottom_at": "Γ", "distance_to_the_next_conduction_band_eV": 1.84, "hole_mass_mₑ": 0.46, "hole_masses_by_direction_mₑ": {"in the ab plane": 0.31, "along c": "over 50"}, "hole_density_of_states_mass_mₑ": 2.9, "effective_density_of_valence_states_at_300_K_per_cm3": 1.2e+20, "valence_top_at": "zone-boundary point k = (0.5, 0, 0.5)", "distance_to_the_next_valence_band_eV": 1.1}, "structure": {"cell": {"a": 4.279, "c": 29.746}, "sites": [["Cd", "2a", 0, 0, 0], ["Cd", "4e", 0, 0, 0.1867], ["Cd", "4e", 0, 0, 0.4072], ["Po", "2c", 0, 0.5, 0.25], ["S", "4f", 0, 0.5, 0.0464], ["S", "4f", 0, 0.5, 0.6395]], "relaxed_in": "r²SCAN+rVV10", "starting_structure": "a guess, made by putting other elements into another crystal's structure, with its cell estimated from like compounds, by learned potentials and a fit to DFT's volumes"}, "ground_state": {"method": "r²SCAN+rVV10", "program": "dft", "energy_above_hull_meV_per_atom": 35, "magnetic_order": "none"}, "notes_on_the_results": {"notes": ["Spin–orbit coupling, which is left out, takes much of HSE06's gap, so the real masses may be far from these, and even several times lighter.", "Holes, whose edge lies at the zone-boundary point k = (0.5, 0, 0.5): 0.31 mₑ in the ab plane and 8500 along c, with a harmonic mean of 0.46. Their density-of-states mass, with all bands and valleys, is 2.89 mₑ. At the edge's own wavevector, the next band lies 1.65 eV lower. Among the states within 0.1 eV of the edge, that vertical distance falls to about 1.10 eV.", "Spin–orbit coupling may invert these bands, which would make these masses false."]}, "run_times": {"this_property": ["r²SCAN+rVV10 single point with band energies, 2 runs (10 atoms, 100 k-points): 43 s (bands at 1 k-point) and 66 s (bands at 30 k-points) on 4 vCPUs (Intel Xeon).", "r²SCAN+rVV10 single point with band energies, 5 runs (10 atoms, 100 k-points): from 33 s (bands at 112 k-points) to 96 s (bands at 320 k-points) on 16 vCPUs (Intel Xeon), summing to 5.8 min.", "BoltzTraP2, band interpolation and Boltzmann transport (10 atoms, 3 bands, 602 irreducible k-points): 11 s on 4 vCPUs (AMD EPYC).", "Together these used 1.7 vCPU-hours."]}}